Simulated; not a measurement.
{"material": "amorphous Ta₆₁Hf₂₆Y₁₃ oxide", "family": "amorphous high-κ oxides", "design": {"base": "Ta", "second": "Hf", "second_percent": 26, "third": "Y", "third_percent": 13, "fourth": null, "fourth_percent": 0, "nitrogen": 0}, "nominal_atomic_percent": {"Hf": 8.02, "O": 69.14, "Ta": 18.83, "Y": 4.01}, "method": "One cell of this glass, which learned potentials quenched from the melt and DFT then relaxed. One cell's values scatter about the glass's. Springs kept the hot anions from pairing. So fast a quench leaves more disorder than a real glass has, and the composition may really crystallise or unmix. VASP then calculated the cells in r²SCAN+rVV10 at one k-point, without spin. A cell counts as relaxed if no force is over 0.15 eV/Å. A learned potential proposes how the ions follow a strain or a field, and directions in which it slides are pinned. That can leave one cell's modulus a fifth too high. The moduli are Voigt's averages, an upper bound. Neighbours are counted within 1.32 times the cation's usual distance to its three nearest anions, and their means are over the cations. The mean bond length averages each kind of bond's median. The formation energy is from the elements' crystals and molecules, whose runs had their own cutoff and k-meshes, with no correction. The electrons' responses are plain r²SCAN's. The spectrum is of independent electrons on a finer mesh, with the empty bands raised by HSE06's shift. Tauc's line is fitted where α is 30,000 to 200,000 per cm, and no gap is given where it ends well below the cells' lowest transitions. The index is at 633 nm, from ε∞ in a finite field, with that spectrum's dispersion.", "check_against_measurements": {"summary": "Against measurements on dense films and bulk glasses of oxides and oxynitrides, this method's mean error, and its root-mean-square error in a change, were: density 1% low and 5% (45 cases); Young's modulus 18% low and 21% (29 cases); index 1% high and 3% (34 cases); dielectric constant κ 3% low and 37% (76 cases); Tauc gap 13% low and 23% (31 cases, and 1 with no value). Over amorphous materials of all sorts, they were 1% high and 2% for 50 bond lengths, and 1% high and 13% for 53 coordination numbers. No formation energy or thermal conductivity was compared.", "properties": {"density": {"bar": "met", "least_change_taken_as_resolved": "12%"}, "Young's modulus": {"bar": "missed, with an error in a change of 21% (23% among films), against a bar of 11% and 64% for predicting no change", "least_change_taken_as_resolved": "26%"}, "refractive index": {"bar": "missed, with an error in a change of 4.1% among films, against a bar of 3.5% and 19% for predicting no change", "least_change_taken_as_resolved": "7%"}, "dielectric constant κ": {"bar": "missed, with an error in a change of 37% (45% among films), against a bar of 15% and 90% for predicting no change", "least_change_taken_as_resolved": "57%"}, "Tauc gap": {"bar": "missed, with an error in a change of 23%, against a bar of 9% and 39% for predicting no change", "least_change_taken_as_resolved": "26%"}, "mean bond length": {"bar": "missed, with an error in a change of 2.7% among films, against a bar of 2% and 22% for predicting no change", "least_change_taken_as_resolved": "4%"}, "mean coordination number": {"bar": "missed, with an error in a change of 13% (15% among films), against a bar of 10% and 69% for predicting no change", "least_change_taken_as_resolved": "17%"}}}, "atoms_in_the_cell": {"Hf": 8, "O": 72, "Ta": 20, "Y": 4}, "density_g_per_cm3": 8.412, "youngs_modulus_gpa": 140.365, "mean_coordination": 6.469, "mean_bond_length_angstrom": 2.067, "formation_energy_ev_per_atom": -3.326, "bulk_modulus_gpa": 119.298, "shear_modulus_gpa": 53.825, "failures": [], "structure_from_the_learned_potential": {"cubic_cell_side_angstrom": 10.968, "positions_angstrom": {"Hf": [[0.425, 4.103, 4.716], [2.888, 4.836, 6.768], [1.229, 0.623, 4.44], [7.655, 4.017, 4.889], [6.432, 3.326, 0.258], [9.315, 6.753, 3.896], [2.547, 10.448, 7.369], [4.498, 3.806, 3.417]], "O": [[2.066, 9.63, 9.366], [9.343, 1.599, 8.067], [6.334, 7.476, 9.354], [2.854, 9.938, 0.894], [3.267, 5.178, 2.726], [0.814, 3.796, 6.694], [7.722, 10.418, 3.144], [5.803, 8.203, 4.384], [7.59, 1.79, 9.836], [10.006, 5.794, 0.627], [10.391, 5.834, 5.52], [2.651, 7.848, 4.504], [0.719, 4.719, 2.604], [4.133, 6.313, 5.96], [2.468, 1.321, 10.054], [5.023, 10.098, 2.565], [1.344, 7.056, 1.334], [6.396, 1.432, 1.278], [8.583, 10.194, 6.409], [9.343, 8.004, 1.951], [2.868, 3.52, 8.493], [6.505, 1.207, 7.66], [10.642, 10.71, 3.298], [6.257, 5.78, 7.325], [5.135, 10.156, 10.604], [8.168, 5.866, 2.386], [0.736, 7.366, 9.718], [2.505, 10.381, 3.573], [4.739, 1.768, 3.749], [6.816, 8.271, 6.567], [9.565, 6.915, 7.787], [0.625, 9.9, 6.015], [5.848, 4.951, 4.46], [6.593, 3.054, 6.279], [8.845, 3.974, 6.71], [5.803, 3.934, 2.006], [8.859, 8.61, 4.355], [9.784, 10.063, 8.701], [7.369, 10.308, 9.371], [7.837, 6.114, 5.123], [3.98, 9.914, 5.766], [6.769, 3.983, 8.991], [8.819, 10.87, 0.763], [10.504, 1.371, 5.527], [1.553, 3.663, 10.852], [3.656, 7.837, 2.378], [4.651, 4.543, 10.433], [4.296, 0.197, 8.128], [1.433, 1.059, 1.547], [6.262, 0.064, 5.026], [5.037, 2.051, 10.136], [1.28, 6.142, 7.595], [3.686, 7.787, 10.502], [8.299, 3.529, 0.852], [2.527, 0.976, 5.941], [1.883, 5.453, 4.917], [3.404, 2.894, 1.384], [0.069, 9.503, 0.679], [8.884, 7.802, 10.475], [10.215, 4.243, 9.009], [6.333, 8.034, 1.19], [9.484, 4.2, 3.778], [7.42, 2.335, 3.741], [0.89, 0.633, 7.884], [0.318, 7.265, 3.694], [6.89, 5.524, 10.873], [1.491, 2.559, 3.775], [3.793, 6.116, 8.511], [3.828, 3.535, 5.605], [2.571, 8.38, 7.316], [10.579, 2.751, 1.419], [10.801, 0.987, 10.297]], "Ta": [[2.493, 7.597, 9.033], [9.019, 0.415, 9.896], [3.366, 3.132, 10.328], [7.733, 6.923, 0.779], [9.639, 4.316, 1.767], [9.377, 9.925, 2.294], [1.502, 2.944, 1.781], [5.756, 0.451, 9.353], [7.668, 2.766, 7.868], [4.493, 8.931, 0.948], [3.912, 9.262, 4.037], [5.905, 6.611, 5.607], [7.306, 9.484, 5.148], [10.271, 0.129, 6.901], [10.813, 7.591, 0.359], [5.678, 5.798, 9.118], [2.12, 6.609, 3.038], [6.346, 0.964, 3.027], [1.536, 10.86, 10.948], [10.353, 5.289, 7.504]], "Y": [[8.127, 8.454, 8.389], [4.762, 1.484, 6.048], [0.961, 7.612, 5.853], [0.685, 2.598, 8.864]]}}, "structure_relaxed_by_dft": {"cubic_cell_side_angstrom": 10.897, "positions_angstrom": {"Hf": [[0.323, 3.834, 4.761], [2.9, 4.713, 6.691], [1.334, 0.75, 4.002], [7.266, 3.901, 3.892], [6.432, 3.106, 0.406], [9.27, 6.552, 3.89], [2.351, 10.537, 7.344], [4.156, 3.656, 3.492]], "O": [[1.791, 10.145, 9.381], [9.188, 1.717, 7.941], [6.613, 7.279, 9.706], [2.811, 9.923, 0.947], [2.974, 4.968, 2.51], [0.722, 3.82, 6.79], [7.632, 10.078, 3.085], [5.73, 8.006, 4.424], [7.458, 1.774, 9.769], [9.833, 5.828, 0.598], [10.349, 5.624, 5.42], [2.703, 7.702, 4.706], [0.507, 4.625, 2.663], [4.209, 6.162, 6.136], [2.193, 1.722, 10.403], [4.971, 9.91, 2.541], [1.277, 6.97, 1.465], [6.234, 1.193, 1.174], [8.512, 10.665, 5.947], [9.222, 7.894, 2.01], [2.883, 3.424, 8.4], [6.328, 1.224, 7.512], [10.49, 10.628, 3.325], [6.474, 6.004, 7.438], [5.095, 10.004, 10.514], [8.088, 5.648, 2.342], [0.83, 7.402, 9.712], [2.525, 10.163, 3.591], [4.677, 1.672, 3.688], [6.893, 8.328, 6.552], [9.876, 7.136, 7.497], [0.532, 9.922, 6.109], [5.511, 5.009, 4.3], [6.828, 3.098, 5.8], [8.777, 4.226, 7.193], [5.92, 3.671, 2.317], [8.865, 8.313, 4.6], [9.644, 10.126, 8.329], [7.263, 10.193, 9.161], [7.717, 5.779, 4.967], [3.825, 9.815, 5.907], [6.414, 3.823, 8.692], [8.661, 10.712, 0.641], [10.667, 1.723, 5.239], [1.995, 4.322, 10.886], [3.574, 7.724, 2.454], [4.867, 4.517, 10.629], [4.101, 0.308, 8.151], [1.29, 1.248, 1.901], [5.919, 10.667, 4.836], [4.96, 2.027, 10.096], [1.492, 6.101, 7.56], [3.599, 7.733, 10.419], [8.284, 3.09, 1.18], [2.454, 0.964, 5.735], [1.93, 5.246, 4.883], [3.532, 2.813, 1.434], [0.059, 9.473, 0.818], [8.935, 7.886, 10.427], [10.465, 4.635, 9.199], [6.214, 7.788, 1.264], [9.357, 3.939, 3.661], [7.478, 1.876, 3.608], [0.823, 1.027, 7.73], [0.364, 7.245, 3.794], [7.199, 5.164, 10.746], [1.882, 2.796, 3.722], [3.94, 5.866, 8.591], [3.883, 3.39, 5.581], [2.47, 8.46, 7.548], [10.857, 3.131, 0.696], [10.606, 0.916, 10.248]], "Ta": [[2.554, 7.241, 8.919], [8.853, 0.411, 9.68], [3.432, 3.3, 10.214], [7.686, 6.852, 0.646], [9.645, 4.236, 1.646], [9.319, 9.847, 2.17], [1.673, 3.205, 1.694], [5.65, 0.447, 9.269], [7.498, 2.821, 7.525], [4.413, 8.829, 0.973], [3.957, 9.115, 4.191], [5.957, 6.468, 5.595], [7.378, 9.445, 5.105], [10.237, 0.44, 6.677], [10.786, 7.546, 0.404], [5.83, 5.639, 9.177], [2.107, 6.55, 3.186], [6.19, 0.715, 2.943], [1.436, 10.892, 0.125], [10.335, 5.281, 7.497]], "Y": [[8.19, 8.295, 8.347], [4.661, 1.306, 5.946], [0.809, 7.675, 5.952], [0.562, 2.723, 9.127]]}}, "run_times": ["melt and quench on the learned potential PET-MAD-S 1.6 (with VASP's single points, to correct its pressure), 6 runs (97 to 104 atoms): 7,367 to 9,428 s each on 4 vCPUs (AMD EPYC).", "r²SCAN+rVV10 relaxation in VASP, 6 runs (97 to 104 atoms): 425 to 2,237 s each on 16 vCPUs (AMD EPYC, Intel Xeon).", "r²SCAN response to a field in VASP, 4 runs (97 to 104 atoms): 1,638 to 2,885 s each on 16 vCPUs (AMD EPYC, Intel Xeon).", "r²SCAN+rVV10 force constants in VASP, 4 runs (97 to 104 atoms): 706 to 813 s each on 16 vCPUs (AMD EPYC, Intel Xeon).", "r²SCAN+rVV10 elastic constants in VASP, 6 runs (97 to 104 atoms): 984 to 1,618 s each on 16 vCPUs (AMD EPYC, Intel Xeon).", "HSE06 levels in VASP, 4 runs (97 to 104 atoms): 262 to 575 s each on 16 vCPUs (AMD EPYC, Intel Xeon).", "r²SCAN optical spectrum in VASP, 4 runs (97 to 104 atoms): 498 to 1,029 s each on 16 vCPUs (AMD EPYC, Intel Xeon)."]}